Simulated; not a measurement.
{"formula": "Fe2NbSe3", "space_group": "P2_1/m", "property": "magnetocrystalline anisotropy and orbital moments", "method": {"name": "r²SCAN with spin–orbit coupling, in the projected form, by second variation, summed by tetrahedra, without the spins' canting", "program": "dft", "known_error": "On 20 ferromagnetic metals in our tests, given their measured structures and orders, it had the measured easy direction for 16 and the anisotropy constant within a factor of two for 10, but another order can reverse its sign. r²SCAN has no unique form for spins that can tilt. On 60 random magnets with small cells, in the DFT code but with smearing, older PAW data and coarser k-meshes, the spin–orbit part in its multicollinear form, which we trust less, differed from the projected form's by a median of 21%, and had the other sign for 6."}, "notes": ["In the calculated order, spins are parallel out to 2.58 Å, and opposed in all of the Fe2–Nb pairs at 2.71 Å and in all of the Fe1–Nb pairs at 2.81 Å. An element's sites are numbered as they come in the structure. The real crystal's pattern can be another.", "The anisotropy field is 2K/M, the magnetic hardness is √(K/μ₀M²), and the bound on the energy product is for a coercivity as large as that field.", "The anisotropy is for 0 K, and includes the dipolar energy. We haven't tested the orbital moments against measurements.", "The remaining notes are on the crystal's structure and ground state.", "Without a U, r²SCAN+rVV10 can turn an insulating sulfide or selenide with moments into a metal, as r²SCAN did GaV₄S₈ in our tests, though most such metals had no gap in HSE06 either.", "r²SCAN+rVV10 can give a metal moments that are too large, or that the real one lacks, and can choose the wrong order.", "r²SCAN puts the magnetic metals Cr, Fe and Co too low in energy beside many of their compounds, so this crystal's energy above the hull may be too high."], "caution": "The crystal's structure or ground state is in some doubt; see the notes after the results.", "values": {"anisotropy_constant_MJ_per_m3": 0.033, "anisotropy_energy_meV_per_magnetic_atom": 0.0085, "easy_axis": "b", "hard_axis": "[1 0 0.88]", "direction_is_clear_of_the_k_point_error": true, "anisotropy_field_T": 0.18, "magnetic_hardness_parameter": 0.44, "bound_on_the_energy_product_kJ_per_m3": 41, "spin_magnetisation_T": 0.47, "orbital_moments_μB": {"spins along b": {"Fe1": 0.064, "Fe2": 0.067, "Nb": -0.018, "Se1": -0.002}, "spins along [1 0 −0.57]": {"Fe1": 0.065, "Fe2": 0.061, "Nb": -0.011, "Se1": -0.004}}}, "structure": {"cell": {"a": 7.283, "b": 3.529, "c": 9.811, "beta": 103.02}, "sites": [["Fe", "2e", 0.0463, 0.25, 0.4336], ["Fe", "2e", 0.5909, 0.25, 0.085], ["Nb", "2e", 0.2503, 0.25, 0.7133], ["Se", "2e", 0.5973, 0.25, 0.8352], ["Se", "2e", 0.7119, 0.25, 0.4872], ["Se", "2e", 0.9325, 0.25, 0.1741]], "relaxed_in": "r²SCAN+rVV10", "starting_structure": "a calculated one from the Alexandria database"}, "ground_state": {"method": "r²SCAN+rVV10", "program": "dft", "energy_above_hull_meV_per_atom": 85, "magnetic_order": "ferrimagnetic", "kind_of_order_is_decided_in_this_method": false}, "notes_on_the_results": {"notes": ["Spin–orbit coupling is added to the collinear state by second variation. In r²SCAN the spin moments within atomic spheres are Fe1 2.83, Fe2 2.77, Nb −0.56, Se2 0.04, Se3 0.04 μB. The magnetic atoms are taken to be those of Fe1, Fe2 and Nb.", "The easiest direction is b. Spins along [1 0 −0.57] cost 0.0085 meV per magnetic atom more, and along [1 0 0.88], the hardest, 0.2951. The barrier between the first two is K = 0.033 MJ/m³, to within about 0.011 from the k-points and how they are summed.", "In meV per magnetic atom, the energy along [1 0 −0.57] less that along b is made of −0.0150 from spin–orbit coupling in second variation with smearing, +0.0004 from removing the smearing and +0.0231 from the dipolar fields between the atoms (without a sample's shape). Half the change in each element's spin–orbit energy is Fe −0.0363, Nb +0.0066, Se +0.0149. That splits what two elements cause together equally between them, and would add up to the first part if second order were exact.", "Orbital moments are means over a site's atoms, projected on orthogonalised (Löwdin) atomic orbitals, in second variation, and positive where parallel to the atom's spin.", "The dipolar part is summed over the spin density of the run without spin–orbit coupling. It leaves out each atom's field on itself, taking an atom to be all the points that lie nearest to it. With touching spheres as the atoms, it would be +0.0205 meV per magnetic atom, in place of +0.0231.", "In its projected form, r²SCAN sees the spin density only along the direction that is being tested, so a tilt of the spins away from that direction has no exchange field. Symmetry lets the spins cant when they lie along some of these directions. The projected form leaves out the energy of that canting, which can exceed the whole anisotropy, and reverse its sign.", "The finest k-mesh has 1,440 points. The directions' energies are summed on it by tetrahedra, which have no smearing but converge more slowly with the k-mesh. The density, the spin and orbital moments and the elements' shares have a Gaussian smearing of 0.1 eV. The PAW data and the cutoff, of 561 eV, are the defaults of the DFT code.", "The remaining notes are on the crystal's structure and ground state.", "The magnetic order is undecided, since the lowest states are too close to rank with confidence."]}, "run_times": {"this_property": ["r²SCAN single point (12 atoms, 180 k-points, spin-polarised): 36 s on 8 vCPUs (Intel Xeon).", "NumPy and SciPy, dipolar sum over the spin density: 7 s on 8 vCPUs (Intel Xeon).", "r²SCAN single point with force-theorem magnetic anisotropy, continued from the converged state (12 atoms, 180 k-points, 1,440-point k-mesh for the non-self-consistent bands, spin-polarised): 7.8 min on 8 vCPUs (Intel Xeon).", "Together these used 69 vCPU-minutes."]}}